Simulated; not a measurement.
{"formula": "LiO2", "space_group": "Pbca", "property": "phonon spectrum", "method": {"name": "harmonic phonons by finite displacements in r²SCAN", "program": "The DFT code for the forces and phonopy 4.13 for the interpolation, with our own scripts for the force constants and sums", "known_error": "In our tests of r²SCAN on magnetic insulators, mostly with a U, the highest optical frequency at Γ, without any longitudinal shift, was typically 1% from the measured one and at worst 35% (17 crystals), and the entropy, which lacks the spins' part, up to 22% too low (4)."}, "notes": ["The force constants are from frozen waves at 8 distinct wavevectors, on a superlattice that is at least 9 Å across.", "On a superlattice under 10 Å across the displacements may be off by 5% or more, since it has few of the long waves on which they rest.", "The sums over the modes are given whether or not the crystal survives to each temperature, and leave out anharmonicity, thermal expansion and the spins' part.", "An instability between the calculated wavevectors could be missed, as could a weak one to a uniform strain.", "The Debye temperature is that of a Debye spectrum with the same mean frequency, and can lie far from the usual one, which rests on the sound waves.", "Wavevectors q are in the reciprocal axes of the conventional cell.", "The remaining notes are on the crystal's structure and ground state.", "Where the moments lie on non-metals, the gap in r²SCAN can be far narrower than a hybrid functional's.", "r²SCAN can choose the wrong magnetic order, or give one to a crystal that really has none."], "caution": "Some of these results are doubtful; see the notes after them.", "structure": {"cell": {"a": 4.797, "b": 4.857, "c": 4.929}, "sites": [["Li", "4a", 0, 0, 0], ["O", "8c", 0.0882, 0.0932, 0.451]], "relaxed_in": "r²SCAN", "starting_structure": "a guess, made by putting other elements into another crystal's structure, and relaxing or resizing it with learned potentials"}, "values": {"has_imaginary_modes": false, "highest_frequency_cm-1": 1233, "optical_frequencies_at_gamma_cm-1": [95, 106, 120, 134, 136, 152, 154, 167, 182, 182, 184, 199, 210, 225, 248, 250, 296, 310, 322, 340, 360, 387, 394, 396, 407, 419, 425, 434, 438, 1169, 1170, 1195, 1233], "frequencies_at_zone_boundary_cm-1": {"q = (0, 0, 1/2)": [65, 65, 70, 70, 140, 140, 150, 150, 165, 165, 174, 174, 203, 203, 225, 225, 235, 235, 320, 320, 340, 340, 350, 350, 394, 394, 398, 398, 426, 426, 427, 427, 1171, 1171, 1213, 1213], "q = (1/2, 0, 0)": [70, 70, 122, 122, 143, 143, 149, 149, 153, 153, 167, 167, 195, 195, 223, 223, 230, 230, 252, 252, 303, 303, 308, 308, 411, 411, 426, 426, 429, 429, 465, 465, 1176, 1176, 1200, 1200], "q = (0, 1/2, 0)": [77, 77, 121, 121, 124, 124, 139, 139, 165, 165, 192, 192, 198, 198, 220, 220, 230, 230, 242, 242, 279, 279, 284, 284, 403, 403, 419, 419, 445, 445, 469, 469, 1185, 1185, 1202, 1202], "q = (1/2, 1/2, 0)": [91, 91, 91, 91, 134, 134, 134, 134, 173, 173, 173, 173, 188, 188, 188, 188, 237, 237, 237, 237, 275, 275, 275, 275, 430, 430, 430, 430, 459, 459, 459, 459, 1185, 1185, 1185, 1185], "q = (1/2, 1/2, 1/2)": [98, 98, 98, 98, 153, 153, 153, 153, 170, 170, 170, 170, 181, 181, 181, 181, 235, 235, 235, 235, 280, 280, 280, 280, 419, 419, 419, 419, 464, 464, 464, 464, 1186, 1186, 1186, 1186], "q = (1/2, 0, 1/2)": [126, 126, 126, 126, 148, 148, 148, 148, 168, 168, 168, 168, 209, 209, 209, 209, 239, 239, 239, 239, 309, 309, 309, 309, 422, 422, 422, 422, 438, 438, 438, 438, 1188, 1188, 1188, 1188], "q = (0, 1/2, 1/2)": [136, 136, 136, 136, 141, 141, 141, 141, 177, 177, 177, 177, 207, 207, 207, 207, 246, 246, 246, 246, 283, 283, 283, 283, 406, 406, 406, 406, 459, 459, 459, 459, 1194, 1194, 1194, 1194]}, "dispersion_cm-1": {"(ζ, 0, 0)": {"ζ = 0": [0, 0, 0, 95, 106, 120, 134, 136, 152, 154, 167, 182, 182, 184, 199, 210, 225, 248, 250, 296, 310, 322, 340, 360, 387, 394, 396, 407, 419, 425, 434, 438, 1169, 1170, 1195, 1233], "ζ = 1/4*": [29, 79, 102, 112, 128, 132, 135, 137, 155, 156, 163, 172, 177, 181, 198, 217, 238, 240, 261, 281, 298, 312, 328, 328, 397, 413, 418, 422, 423, 429, 433, 453, 1170, 1177, 1188, 1223], "ζ = 1/2": [70, 70, 122, 122, 143, 143, 149, 149, 153, 153, 167, 167, 195, 195, 223, 223, 230, 230, 252, 252, 303, 303, 308, 308, 411, 411, 426, 426, 429, 429, 465, 465, 1176, 1176, 1200, 1200]}, "(0, ζ, 0)": {"ζ = 0": [0, 0, 0, 95, 106, 120, 134, 136, 152, 154, 167, 182, 182, 184, 199, 210, 225, 248, 250, 296, 310, 322, 340, 360, 387, 394, 396, 407, 419, 425, 434, 438, 1169, 1170, 1195, 1233], "ζ = 1/4*": [34, 77, 114, 115, 119, 129, 133, 135, 158, 163, 164, 173, 186, 186, 190, 213, 217, 245, 245, 271, 305, 307, 316, 322, 400, 400, 404, 424, 433, 439, 441, 455, 1174, 1179, 1193, 1224], "ζ = 1/2": [77, 77, 121, 121, 124, 124, 139, 139, 165, 165, 192, 192, 198, 198, 220, 220, 230, 230, 242, 242, 279, 279, 284, 284, 403, 403, 419, 419, 445, 445, 469, 469, 1185, 1185, 1202, 1202]}, "(0, 0, ζ)": {"ζ = 0": [0, 0, 0, 95, 106, 120, 134, 136, 152, 154, 167, 182, 182, 184, 199, 210, 225, 248, 250, 296, 310, 322, 340, 360, 387, 394, 396, 407, 419, 425, 434, 438, 1169, 1170, 1195, 1233], "ζ = 1/4*": [29, 36, 73, 93, 96, 125, 147, 152, 154, 166, 172, 193, 194, 202, 214, 221, 240, 243, 254, 314, 322, 329, 343, 357, 391, 394, 395, 404, 421, 425, 431, 433, 1170, 1170, 1200, 1227], "ζ = 1/2": [65, 65, 70, 70, 140, 140, 150, 150, 165, 165, 174, 174, 203, 203, 225, 225, 235, 235, 320, 320, 340, 340, 350, 350, 394, 394, 398, 398, 426, 426, 427, 427, 1171, 1171, 1213, 1213]}}, "density_of_states": {"bin_width_cm-1": 100, "percent_of_modes": [5, 34, 22, 6, 21, 0, 0, 0, 0, 0, 0, 9, 2]}, "mean_frequency_cm-1": 356, "mean_frequency_by_element_cm-1": {"Li": 315, "O": 377}, "debye_temperature_of_the_mean_frequency_K": 683, "widest_gap_cm-1": 699, "branch_groups": [{"branches": 24, "range_cm-1": [0, 360], "kinetic_energy_percent": {"O": 76, "Li": 24}}, {"branches": 8, "range_cm-1": [387, 470], "kinetic_energy_percent": {"Li": 79, "O": 21}}, {"branches": 4, "range_cm-1": [1169, 1233], "kinetic_energy_percent": {"O": 100}}], "zero_point_energy_meV_per_atom": 66.2, "vibrational_free_energy_meV_per_atom": {"50 K": 66, "100 K": 64, "200 K": 54, "298 K": 35, "600 K": -60, "1000 K": -241}, "vibrational_entropy_J_per_K_mol_atoms": {"50 K": 1.3, "100 K": 5.7, "200 K": 14.9, "298 K": 22.2, "600 K": 37.1, "1000 K": 49.2}, "isochoric_heat_capacity_J_per_K_mol_atoms": {"50 K": 3.3, "100 K": 9.7, "200 K": 16.7, "298 K": 19.6, "600 K": 22.8, "1000 K": 24.1}, "isochoric_specific_heat_at_298_K_J_per_g_K": 1.51, "mean_on_site_force_constant_N_per_m": {"Li": 48, "O": 265}, "rms_displacement_along_one_axis_at_298_K_Å": null, "rms_displacement_along_one_axis_at_0_K_Å": null, "rms_displacement_by_axis_at_298_K_Å": null}, "ground_state": {"method": "r²SCAN", "program": "dft", "energy_above_hull_meV_per_atom": 79, "magnetic_order": "antiferromagnetic", "kind_of_order_is_decided_in_this_method": false}, "notes_on_the_results": {"notes": ["No Born charges could be had, so the LO–TO splitting is left out near Γ, and the top of each band of modes may be too low. So may the highest frequency, and any gap between the bands may be too wide or not be real.", "The zone's boundary is listed only where a wave doubles the cell. The softest mode there has 79% of its kinetic energy on O and 21% on Li, and moves the atoms mostly along a.", "Every element moves unusually far, at least in one direction, so the interpolation may have made a sound branch too soft. So the displacements are unsettled and may be far off, and the sums at 50 to 200 K are less sure than the rest.", "The forces are those of its calculated antiferromagnetic order at 0 K.", "The dispersion's lines are in the reciprocal axes of the conventional cell, and run from Γ up to the wave that doubles the primitive cell. A point with * is interpolated, which is least sure for the lowest branches, and can make a real mode imaginary. On a superlattice under 10 Å across, a low mode with * can be off by half or more, as one was in our test of HfVGe. Here the interpolation may well make the lowest modes too soft. Without the LO–TO splitting, its longitudinal modes may be too low at ζ = 0, and any interpolated point is less sure.", "The remaining notes are on the crystal's structure and ground state.", "The crystal's relaxation began in space group Pa-3 with 12 atoms in the primitive cell, and didn't keep that symmetry.", "Another structure of this formula, one from the Materials Project in space group Pnnm, lies 39 meV per atom below the crystal.", "The magnetic order is undecided, since the lowest states are too close to rank with confidence."]}, "run_times": {"this_property": ["r²SCAN single point, 49 runs (spin-polarised): from 13 s (12 atoms, 432 k-points) to 2.2 min (24 atoms, 216 k-points) on 16 vCPUs, summing to 30 min.", "PBEsol single point (12 atoms, 96 k-points, spin-polarised): 7 s on 4 vCPUs (Intel Xeon).", "PBEsol single point (12 atoms, 784 k-points, spin-polarised): 10 s on 16 vCPUs (Intel Xeon).", "PBEsol relaxation, 3 runs (12 atoms, 320 k-points, spin-polarised): from 4 s (2 steps) to 14 s (12 steps) on 16 vCPUs (AMD EPYC), summing to 31 s.", "PBEsol single point with band energies (12 atoms, 784 k-points, bands at 354 k-points, spin-polarised): 8 s on 16 vCPUs (AMD EPYC).", "phonopy, phonon spectrum and thermal properties from given force constants (12 atoms): 2 s on 4 vCPUs (AMD EPYC).", "phonopy, phonon density of states from given force constants (12 atoms): 2 s on 4 vCPUs (AMD EPYC).", "phonopy, phonon dispersion from given force constants (12 atoms): 2 s on 4 vCPUs (AMD EPYC).", "Together these used 8.1 vCPU-hours."]}}